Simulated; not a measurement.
{"title": "Selective deposition: the packing of a layer of PhPO₃H₂ [phenylphosphonic acid] on bare Cu(111)", "series": [{"series": "Selective deposition: a layer of PhPO₃H₂ [phenylphosphonic acid] on each surface", "what_changes": "the surface"}, {"series": "Selective deposition: a layer of each inhibitor on bare Cu(111)", "what_changes": "the inhibitor"}], "layer": "a layer of PC₆H₆O₃ from PhPO₃H₂, held by O–Cu bonds", "equation": "PhPO₃H₂ → PC₆H₆O₃* + ½ H₂", "notation": "A star marks what is bound to the surface.", "method": {"slab": "The slab was cut from the bulk crystal, with 4 atomic layers. The lowest 2 are held at the bulk's places. Its pattern was then repeated in a wider cell. For this record DFT relaxed all but the 54 held atoms of the slab's 108 (Cu₁₀₈), in a periodic cell of 13.08 by 13.08 Å at 120° (1.48 nm²) that is 27.5 Å high.", "dft": "Plane-wave PAW DFT, with a cutoff of 540 eV (around which the plane waves fade out), a 2×2 mesh of k-points shifted from Γ by 0.5 and 0.5 of a step, Gaussian smearing of 0.2 eV and a dipole correction. Each gas is one molecule in a box, at the same cutoff. Structures were converged on r²SCAN+rVV10's own forces, nearly always to 0.04 eV/Å, and to 0.1 unless a doubt says otherwise, by our optimiser, in which a learned potential only chooses the next point. Each energy is then a single point with a search for lower electronic states, magnetic ones included. The values in optB88-vdW, rev-vdW-DF2 and RPBE are such single points on r²SCAN+rVV10's structures, and not those methods' own minima or saddles. RPBE has no dispersion term, so can put a state that dispersion binds, as it does a large adsorbed molecule, far too high.", "form": "Its form is the product of a first reaction on the clean face: scission of its O–H bond. Our rule on r²SCAN+rVV10's rates picked it as the likeliest to last, of the forms that were calculated. The hydrogen that it leaves on the face is taken to go as H₂, with no barrier calculated. The fragment may well go on to lose more, which this layer leaves out.", "search": "Molecules were added one at a time, from 789 starts in all, which the potential PET-MAD (PET-MAD-S 1.6, learned from r²SCAN without spin), with D3(BJ) added, relaxed and ranked. The molecules could change their sites, and evenly spaced starts were tried too. The best were also annealed from 450 K with a second learned potential. At each listed coverage DFT took a few steps from the best few of each search, and relaxed the lowest. A lower packing may exist."}, "known_errors": ["This method's transition states missed our check against measurements: r²SCAN+rVV10 put 18 of 19, mostly of small molecules on silicon and metals, lower against the gas than experiments do, and was off by 0.38 eV on average (76% of their mean size, or 3.7 decades in a rate at 250 °C), and rev-vdW-DF2 by 0.30 eV (59%). A second check judged r²SCAN+rVV10's mean errors by pass marks that we fixed beforehand. Its measurements are mostly of small molecules, and its desorptions mostly of weakly bound ones, near 200 K. The 55 free-energy barriers to desorption from metals were 22% off, mostly too high, which passes, but is no better than guessing one value for all (rev-vdW-DF2 was 30% off, mostly too low, and misses). Without Au and Ag r²SCAN+rVV10's error is 32%, which would miss. The 31 on bare oxides and graphite were 18% off, which passes (rev-vdW-DF2 was 29% off, and misses). The 20 prefactors of desorption were 1.5 decades off, mostly too high, which only just passes, but is no better than guessing one value for all. The 16 free-energy barriers to a first reaction on metals were 26% off, mostly too low, which misses (rev-vdW-DF2 was 26% off, mostly too low, and misses). The 14 free-energy barriers to a layer's decomposition on metals were 51% off, mostly too high, which misses, and is no better than guessing one value for all (rev-vdW-DF2 was 50% off, and misses). The worst was four times too high, in a perfect layer that left its fragments no free site, and 3 more layers gave no value. The 10 chances that a precursor reacts at a collision were 4.2 decades off, too high in 8, which misses, and is no better than guessing one value for all (rev-vdW-DF2 was 4.0 decades off, too high in 8, and misses). About half of those references are our estimates from the dose that saturates a face, whereas the calculation is for its best site. The 12 chances that H₂ or CH₄ reacts at a collision with a metal were 1.6 decades off, too high in 12, which passes (rev-vdW-DF2 was 1.0 decades off, too high in 10, and passes). The 43 full layers' densities were 27% off, which misses. On metals the outcome was right for 42 of 43 molecules that react on heating, and 18 of 27 that leave whole, which misses. Another 5 of its slowest cases hadn't ended. No rate was checked for a precursor of Mo, Ru or Hf, on a native oxide, or for any precursor on a layer.", "Of 30 random early layers that were searched again, twice as hard and from another seed, 28 (nine on conductors) were compared in r²SCAN+rVV10, as the other two had since been given another form. The full layer's count changed in 10 (36%), by one molecule in seven and by two in three, so its density is rough. At the same coverage the mean energy of adding moved by 0.05 eV on average (4% of its mean size), either way. The first molecule's moved by over 0.1 eV in five, and by 0.69 eV (32%) at most.", "Every molecule takes one form, that of the first on the clean face, and counts only if it lies about as close to the face as that. Later reactions, such as further bonds to the face or cross-links, are left out, as are the barriers to adding each molecule. The cell holds a whole number of molecules, so the density comes in steps of 0.67 per nm². A real layer has disorder and gaps that so small a cell can't show.", "Energies are electronic ones, extrapolated to no smearing, with no zero-point, thermal or entropy terms and no spin–orbit coupling. They hold for this slab and coverage, and the slab's size wasn't varied for this case.", "These are calculated steps on ideal slabs, and no forecast of whether or where a film grows, even where the methods agree. A rule that we built on such steps called 22 of 50 published cases of selective deposition rightly (44%), where always saying “no selectivity” gets 25."], "coverages": {"about": "An energy of adding is the equation's, for each molecule that was added since the row before, and is negative where that is favourable. Heights are those of each molecule's top atom above the clean face's four highest heavy atoms. The hidden share and the widest opening (a circle's diameter) are of the molecules' van der Waals spheres, seen from straight above. The spacing is the mean distance to the nearest molecule's foot. Charges are Bader's, for each molecule's largest fragment. All but the energies are r²SCAN+rVV10's.", "in_order": [{"molecules": 0, "per_nm2": 0.0, "dipole_e_Å": 0.01, "work_function_eV": 4.94}, {"molecules": 1, "per_nm2": 0.7, "energy_of_adding_eV": {"r²SCAN+rVV10": -1.7, "rev-vdW-DF2": -1.18, "optB88-vdW": -1.37, "RPBE": 0.58}, "bonds_to_the_face": {"O–Cu": {"for_each_molecule": 2.0, "mean_Å": 1.99}}, "heights_Å": [4.5], "spacing_Å": 13.1, "hidden_share": 0.31, "widest_opening_Å": 7.1, "charge_e": -0.67, "dipole_e_Å": 0.51, "work_function_eV": 4.34}, {"molecules": 2, "per_nm2": 1.3, "bonds_to_the_face": {"O–Cu": {"for_each_molecule": 2.5, "mean_Å": 2.08}}, "heights_Å": [3.7, 4.8], "spacing_Å": 4.8, "hidden_share": 0.62, "widest_opening_Å": 5.8, "charge_e": -0.7, "dipole_e_Å": 0.64, "work_function_eV": 4.18}, {"molecules": 3, "per_nm2": 2.0, "bonds_to_the_face": {"O–Cu": {"for_each_molecule": 3.0, "mean_Å": 2.12}}, "heights_Å": [4.1, 4.6, 5.5], "spacing_Å": 4.5, "hidden_share": 0.88, "widest_opening_Å": 1.4, "charge_e": -0.71, "dipole_e_Å": 0.66, "work_function_eV": 4.16}, {"molecules": 4, "per_nm2": 2.7, "bonds_to_the_face": {"O–Cu": {"for_each_molecule": 2.0, "mean_Å": 2.08}}, "heights_Å": [4.0, 4.4, 6.9, 7.2], "spacing_Å": 4.2, "hidden_share": 0.96, "widest_opening_Å": 0.8, "charge_e": -0.7, "dipole_e_Å": 0.79, "work_function_eV": 4.0}, {"molecules": 5, "per_nm2": 3.4, "bonds_to_the_face": {"O–Cu": {"for_each_molecule": 2.6, "mean_Å": 2.09}}, "heights_Å": [6.1, 6.8, 7.0, 7.2, 8.3], "spacing_Å": 4.0, "hidden_share": 0.97, "widest_opening_Å": 0.7, "charge_e": -0.69, "dipole_e_Å": 1.17, "work_function_eV": 3.54}, {"molecules": 6, "per_nm2": 4.0, "bonds_to_the_face": {"O–Cu": {"for_each_molecule": 2.0, "mean_Å": 2.07}}, "heights_Å": [7.9, 7.9, 8.1, 8.1, 8.2, 8.3], "spacing_Å": 4.2, "hidden_share": 0.96, "widest_opening_Å": 1.1, "charge_e": -0.69, "dipole_e_Å": 1.51, "work_function_eV": 3.11}, {"molecules": 7, "per_nm2": 4.7, "is": "the full layer", "bonds_to_the_face": {"O–Cu": {"for_each_molecule": 2.3, "mean_Å": 2.07}}, "formulas_after_protons_moved": {"PC₆H₆O₃": 5, "PC₆H₇O₃": 1, "PC₆H₅O₃": 1}, "heights_Å": [7.9, 8.0, 8.1, 8.1, 8.1, 8.2, 8.3], "spacing_Å": 4.3, "hidden_share": 0.99, "widest_opening_Å": 0.6, "charge_e": -0.68, "dipole_e_Å": 1.48, "work_function_eV": 3.13}, {"molecules": 8, "per_nm2": 5.4, "is": "one more than the full layer", "bonds_to_the_face": {"O–Cu": {"for_each_molecule": 2.5, "mean_Å": 2.07}}, "formulas_after_protons_moved": {"PC₆H₆O₃": 4, "PC₆H₅O₃": 2, "PC₆H₇O₃": 2}, "heights_Å": [8.1, 8.1, 8.2, 8.2, 8.2, 8.2, 8.3, 8.3], "spacing_Å": 3.7, "hidden_share": 1.0, "widest_opening_Å": 0.2, "charge_e": -0.66, "dipole_e_Å": 1.66, "work_function_eV": 2.9}]}, "full_layer": {"criterion": "By our own criterion the layer is full once further molecules would each gain over 1.2 eV less than the first, on average. That is, roughly and within bounds of our own, how much more weakly a molecule could bind and still be taken up and stay at 200 °C.", "molecules": 7, "per_nm2": 4.7, "count_by_each_method_among_the_listed_coverages": {"r²SCAN+rVV10": 7, "rev-vdW-DF2": 7, "optB88-vdW": 7, "RPBE": 6}}, "values": [{"quantity": "the energy of adding the first molecule", "eV": {"r²SCAN+rVV10": -1.7, "rev-vdW-DF2": -1.18, "optB88-vdW": -1.37, "RPBE": 0.58}, "agreement": "The slab's 3 methods with dispersion agree on the sign, and span 0.52 eV, or 31% of r²SCAN+rVV10's value. RPBE, without dispersion, has the opposite sign to r²SCAN+rVV10."}, {"quantity": "the mean energy of adding a molecule, up to the full layer", "eV": {"r²SCAN+rVV10": -1.82, "rev-vdW-DF2": -1.37, "optB88-vdW": -1.66, "RPBE": 0.58}, "agreement": "The slab's 3 methods with dispersion agree on the sign, and span 0.45 eV, or 25% of r²SCAN+rVV10's value. RPBE, without dispersion, has the opposite sign to r²SCAN+rVV10."}], "notes": ["On a 3×3 mesh of k-points, r²SCAN+rVV10 moves the first molecule's energy by +0.00 eV (0%).", "On a 3×3 mesh of k-points, r²SCAN+rVV10 moves the full layer's mean energy by -0.01 eV (1%)."], "structure": {"about": "The full layer as r²SCAN+rVV10 relaxed it, in Å, without the hydrogens on carbon. The vacuum lies along +z.", "cell_in_the_plane": [[13.08, 0.0], [-6.54, 11.33]], "molecules": ["O 9.25 1.10 14.21; P 8.63 2.37 14.77; O 7.14 2.49 14.27; O 9.29 3.64 14.30; C 8.58 2.24 16.55; C 7.47 2.70 17.28; C 7.48 2.63 18.67; C 8.59 2.11 19.33; C 9.68 1.63 18.61; C 9.67 1.69 17.23; H 6.41 1.78 14.43", "O -0.99 -2.79 14.18; P -1.11 -1.38 14.71; O -2.65 -1.02 14.76; O -0.33 -0.37 13.84; C -0.57 -1.23 16.42; C 0.73 -0.83 16.73; C 1.14 -0.77 18.05; C 0.25 -1.07 19.07; C -1.06 -1.42 18.77; C -1.47 -1.50 17.45; H -2.98 -0.08 14.66", "O 4.91 3.69 15.36; P 5.00 5.22 15.14; O 3.51 5.61 15.00; O 5.87 5.63 13.97; C 5.66 5.84 16.67; C 6.74 6.73 16.70; C 7.25 7.14 17.92; C 6.68 6.70 19.10; C 5.59 5.83 19.08; C 5.08 5.40 17.86; H 3.27 6.56 14.67", "O -1.00 2.37 14.22; P -0.38 3.67 14.70; O -1.47 4.84 14.43; O 0.88 4.14 14.02; C -0.07 3.63 16.46; C 0.36 4.80 17.10; C 0.65 4.78 18.45; C 0.49 3.61 19.19; C 0.08 2.45 18.55; C -0.19 2.45 17.19; H -2.39 4.48 14.54", "O -3.87 6.44 14.17; P -3.07 7.49 14.91; O -3.97 8.75 15.18; O -1.79 7.94 14.21; C -2.67 6.88 16.55; C -1.88 7.65 17.40; C -1.66 7.25 18.71; C -2.22 6.06 19.17; C -2.98 5.27 18.32; C -3.20 5.68 17.01; H -3.69 9.64 14.80", "O -3.54 11.07 14.21; P -2.73 12.28 14.71; O -3.40 13.60 14.30; O -1.28 12.19 14.20; C -2.64 12.26 16.50; C -3.20 13.26 17.29; C -3.02 13.24 18.67; C -2.31 12.20 19.27; C -1.78 11.18 18.49; C -1.93 11.22 17.11; H -2.43 14.57 14.89", "O 2.78 7.79 14.17; P 1.46 8.29 14.75; O 0.49 7.04 14.71; O 0.87 9.48 14.04; C 1.68 8.66 16.49; C 1.28 9.89 16.99; C 1.39 10.16 18.35; C 1.93 9.20 19.21; C 2.36 7.98 18.70; C 2.23 7.70 17.35; H -0.48 7.33 14.61"], "atoms_of_the_face_that_they_are_bonded_to": "Cu -1.44 2.48 12.22; Cu 0.77 3.80 12.10; Cu 2.93 2.49 12.25; Cu -5.82 10.06 12.15; Cu 2.88 -0.07 12.16; Cu 5.11 1.20 12.13; Cu 7.23 2.51 12.10; Cu 9.42 3.76 12.21; Cu 9.44 1.19 12.16; Cu -3.70 6.29 12.20; Cu -1.51 7.58 12.18; Cu 0.69 8.86 12.10; Cu 11.65 -0.03 12.10; Cu 2.88 7.52 12.16; Cu 5.09 8.71 12.19; Cu 5.08 6.22 12.15"}, "run_times": ["search for a layer's packing with the learned potential PET-MAD and D3(BJ), 8 runs (124 to 236 atoms): 387 to 1,554 s each on 32 vCPUs (AMD EPYC, Intel Xeon).", "r²SCAN+rVV10 relaxation, with the learned potential PET-MAD choosing the steps, 3 runs (108 to 204 atoms): 97 to 377 s each on 16 vCPUs (AMD EPYC).", "r²SCAN+rVV10 single point, with a search for lower electronic states, 11 runs (108 to 236 atoms): 884 to 4,876 s each on 16 vCPUs (AMD EPYC, Intel Xeon).", "anneals by molecular dynamics, and relaxations with a learned potential, and not DFT, 8 runs (124 to 236 atoms): 152 to 183 s each on one shared H100.", "r²SCAN+rVV10 start of a relaxation, with the learned potential PET-MAD choosing the steps, 40 runs (124 to 236 atoms): 163 to 1,780 s each on 16 vCPUs (AMD EPYC, Intel Xeon).", "r²SCAN+rVV10 relaxation of a molecule in the DFT code, with the learned potential PET-MAD choosing the steps, 2 runs (2 to 17 atoms): 11 to 45 s each on 8 vCPUs (AMD EPYC, Intel Xeon).", "r²SCAN+rVV10 single point of a molecule in the DFT code, with a search for lower electronic states, 2 runs (2 to 17 atoms): 20 to 147 s each on 8 vCPUs (AMD EPYC, Intel Xeon).", "search for a layer's weakest molecule with the learned potential PET-MAD and D3(BJ) (220 atoms): 302 s on 16 vCPUs (AMD EPYC).", "rev-vdW-DF2 single point, with a search for lower electronic states, 10 runs (108 to 236 atoms): 680 to 2,672 s each on 16 vCPUs (AMD EPYC, Intel Xeon).", "optB88-vdW single point, with a search for lower electronic states, 10 runs (108 to 236 atoms): 463 to 3,213 s each on 16 vCPUs (AMD EPYC, Intel Xeon).", "RPBE single point, with a search for lower electronic states, 10 runs (108 to 236 atoms): 474 to 4,000 s each on 16 vCPUs (AMD EPYC, Intel Xeon).", "rev-vdW-DF2 single point of a molecule in the DFT code, with a search for lower electronic states, 2 runs (2 to 17 atoms): 18 to 35 s each on 8 vCPUs (AMD EPYC).", "optB88-vdW single point of a molecule in the DFT code, with a search for lower electronic states, 2 runs (2 to 17 atoms): 16 to 66 s each on 8 vCPUs (AMD EPYC, Intel Xeon).", "RPBE single point of a molecule in the DFT code, with a search for lower electronic states, 2 runs (2 to 17 atoms): 9 to 80 s each on 8 vCPUs (AMD EPYC, Intel Xeon).", "r²SCAN+rVV10 single point, with a search for lower electronic states, 3 runs (108 to 220 atoms): 913 to 3,300 s each on 32 vCPUs (Intel Xeon)."]}